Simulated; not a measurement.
{"material": "amorphous La₀.₆Al₀.₄O₁.₅ on Ge", "family": "amorphous insulators on silicon, germanium and other cubic channels", "design": {"channel": "Ge", "host": "La", "guest": "Al", "share": 0.4, "nitrogen": 0}, "what": "one periodic stack of amorphous La₀.₆Al₀.₄O₁.₅ and Ge(001), with two interfaces", "formula": "Al20La30Ge88O91", "method": "A stack is periodic, with two abrupt interfaces on Ge(001), and has no native oxide, interlayer, hydrogen or fixed charge. The insulator has just enough extra anions to take the electrons of the faces' cut bonds. The insulator was melted and quenched between the faces by the learned potential PET-MAD, with every mass set to 25 u, under restraints that keep the channel whole, its back bonds free of anions, the anions apart and the film unpolarised. Then r²SCAN relaxed it for up to about eight steps at one k-point, with the channel's inner planes held, and lined up the two sides by the potentials at their atoms. The insulator's edges are medians over 6 cells of the glass alone, which PET-MAD quenched and r²SCAN relaxed. They are from PBE0 with 1/ε∞ of exact exchange, in one snapshot of PET-MAD's zero-point and 300 K vibrations. The channel's edges are HSE06's at r²SCAN's lattice, with the valence edge raised as spin–orbit coupling raises r²SCAN's. The code is our DFT code, but for the channel's lattice and spin–orbit shift and the glass's ε∞, which are VASP's.", "check_against_measurements": {"summary": "This method failed its check, against internal photoemission from one group on 12 channels and photoemission from seven groups on silicon. Between channels, a change in the insulator's conduction edge over the channel's valence edge was 0.68 eV off (root mean square), where 0.5 was allowed and predicting no change gives 0.70. A change of insulator was 0.69 eV off for electrons, against 0.64, and 0.87 for holes, against 0.92. Without silica, both were about twice as far off as predicting no change. Against internal photoemission, the conduction edges of insulators other than silica lay 0.5 eV too low on silicon, on average, and 0.5 eV too high on germanium. Barriers for holes were 0.7 eV too high on average, and Al₂O₃'s and HfO₂'s on silicon 0.9 to 2.3 eV too high. Nine of the alloy channels weren't compared, SiGe among them. The channel's gap, which the barrier for electrons subtracts, is unchecked, as are the density, the permittivity and the bonds.", "properties": {}}, "caveats": ["The potential feels no long-range field, and it sets where the ions near the interface end up, and so the interface's dipole. Melting eight pairs again in r²SCAN moved their mean barriers by up to 0.7 eV, and the standard errors leave that out.", "A stack has a gap if r²SCAN gives it over 0.3 eV at its one k-point. The others are averaged in, and the mean is unsound if they are the majority.", "By our own rule, a cell is partly crystallised if its cations' strongest Bragg peak is over half a perfect crystal's. Glassy ones have 0.15 to 0.4 of it, and some lie between.", "The hybrid's gaps of these glasses can miss those of real films by about 2 eV either way. Silica's is 9.9 eV against a measured 8.9 (Afanas'ev and Stesmans, 2000)."], "against_photoemission": "This very pair wasn't compared. In the check's Hf₂La₂O₇ on Ge, the insulator's conduction edge over the channel's valence edge is 0.71 eV above one group's measured value, and the barrier for holes is 0.65 eV below what follows from that group's gap of the insulator. This design may miss by another amount.", "this_stack": {"electron_barrier_ev": 2.74, "hole_barrier_ev": 2.609, "r2scan_gap_at_one_k_point_ev": 0.287}, "mean_of_all_stacks": {"electron_barrier_ev": 3.033, "hole_barrier_ev": 2.317, "percent_with_a_gap": 90.0}, "partly_crystallised": false, "strongest_bragg_peak_of_the_cations": 0.166, "mean_atom_of_the_channel_faces": {"bonds_to_insulator_anions": 2.062, "bonds_to_insulator_cations": 0.062, "bonds_along_the_face": 0.0, "share_with_under_four_bonds": 0.062}, "largest_force_left_ev_angstrom": 0.399, "quench_ps": 13.8, "structure_from_learned_potential": {"lattice_angstrom": [[11.361, 0.0, 0.0], [0.0, 11.361, 0.0], [0.0, 0.0, 32.246]], "sites_fractional": [["Ge", 0.0153, 0.0191, 0.4415], ["Ge", 0.2204, 0.2371, 0.4448], ["Ge", 0.0134, 0.5356, 0.4399], ["Ge", 0.234, 0.7506, 0.4383], ["Ge", 0.5327, 0.0258, 0.4436], ["Ge", 0.7518, 0.2319, 0.4437], ["Ge", 0.527, 0.5032, 0.4418], ["Ge", 0.7309, 0.725, 0.4407], ["Ge", 0.1226, 0.38, 0.3983], ["Ge", 0.377, 0.132, 0.4027], ["Ge", 0.1288, 0.8889, 0.3947], ["Ge", 0.3795, 0.6222, 0.4013], ["Ge", 0.6348, 0.3676, 0.3977], ["Ge", 0.8764, 0.1221, 0.3961], ["Ge", 0.624, 0.8745, 0.3985], ["Ge", 0.8724, 0.6294, 0.3938], ["Ge", 0.9985, 0.2526, 0.3534], ["Ge", 0.259, 0.0086, 0.3533], ["Ge", 0.0022, 0.7567, 0.3524], ["Ge", 0.2525, 0.5021, 0.3545], ["Ge", 0.5001, 0.2515, 0.3546], ["Ge", 0.7507, 0.9969, 0.3532], ["Ge", 0.4974, 0.7497, 0.3544], ["Ge", 0.7509, 0.4973, 0.3523], ["Ge", 0.125, 0.125, 0.3083], ["Ge", 0.375, 0.375, 0.3083], ["Ge", 0.125, 0.625, 0.3083], ["Ge", 0.375, 0.875, 0.3083], ["Ge", 0.625, 0.125, 0.3083], ["Ge", 0.875, 0.375, 0.3083], ["Ge", 0.625, 0.625, 0.3083], ["Ge", 0.875, 0.875, 0.3083], ["Ge", 0.0, 0.0, 0.2642], ["Ge", 0.25, 0.25, 0.2642], ["Ge", 0.0, 0.5, 0.2642], ["Ge", 0.25, 0.75, 0.2642], ["Ge", 0.5, 0.0, 0.2642], ["Ge", 0.75, 0.25, 0.2642], ["Ge", 0.5, 0.5, 0.2642], ["Ge", 0.75, 0.75, 0.2642], ["Ge", 0.125, 0.375, 0.2202], ["Ge", 0.375, 0.125, 0.2202], ["Ge", 0.125, 0.875, 0.2202], ["Ge", 0.375, 0.625, 0.2202], ["Ge", 0.625, 0.375, 0.2202], ["Ge", 0.875, 0.125, 0.2202], ["Ge", 0.625, 0.875, 0.2202], ["Ge", 0.875, 0.625, 0.2202], ["Ge", 0.0, 0.25, 0.1762], ["Ge", 0.25, 0.0, 0.1762], ["Ge", 0.0, 0.75, 0.1762], ["Ge", 0.25, 0.5, 0.1762], ["Ge", 0.5, 0.25, 0.1762], ["Ge", 0.75, 0.0, 0.1762], ["Ge", 0.5, 0.75, 0.1762], ["Ge", 0.75, 0.5, 0.1762], ["Ge", 0.125, 0.125, 0.1321], ["Ge", 0.375, 0.375, 0.1321], ["Ge", 0.125, 0.625, 0.1321], ["Ge", 0.375, 0.875, 0.1321], ["Ge", 0.625, 0.125, 0.1321], ["Ge", 0.875, 0.375, 0.1321], ["Ge", 0.625, 0.625, 0.1321], ["Ge", 0.875, 0.875, 0.1321], ["Ge", 0.9977, 0.0006, 0.0899], ["Ge", 0.252, 0.2522, 0.0875], ["Ge", 0.0017, 0.4995, 0.087], ["Ge", 0.2527, 0.7492, 0.087], ["Ge", 0.5023, 0.9962, 0.0862], ["Ge", 0.7456, 0.2541, 0.0846], ["Ge", 0.5026, 0.4973, 0.0853], ["Ge", 0.7565, 0.7434, 0.0878], ["Ge", 0.147, 0.3927, 0.0428], ["Ge", 0.3694, 0.1206, 0.0432], ["Ge", 0.1183, 0.8754, 0.0466], ["Ge", 0.376, 0.6221, 0.0421], ["Ge", 0.617, 0.3684, 0.0338], ["Ge", 0.8777, 0.1252, 0.0455], ["Ge", 0.6434, 0.8774, 0.0444], ["Ge", 0.86, 0.6028, 0.0417], ["Ge", 0.0206, 0.2468, 0.009], ["Ge", 0.2096, 0.0259, 0.002], ["Ge", 0.9778, 0.758, 0.0066], ["Ge", 0.3124, 0.4683, 0.9896], ["Ge", 0.5091, 0.2019, 0.9916], ["Ge", 0.7745, 0.9947, 0.9959], ["Ge", 0.5231, 0.7417, 0.0041], ["Ge", 0.7004, 0.5092, 0.9777], ["O", 0.4749, 0.5306, 0.6632], ["Al", 0.8322, 0.7954, 0.6002], ["O", 0.9244, 0.8754, 0.8437], ["O", 0.9483, 0.3132, 0.9661], ["Al", 0.8429, 0.2194, 0.586], ["O", 0.037, 0.717, 0.9575], ["Al", 0.1062, 0.6559, 0.8419], ["O", 0.8817, 0.6597, 0.5741], ["O", 0.2245, 0.5968, 0.5226], ["La", 0.3384, 0.4467, 0.5355], ["O", 0.8186, 0.5637, 0.9404], ["La", 0.0838, 0.6305, 0.6191], ["O", 0.2934, 0.0314, 0.5414], ["O", 0.2792, 0.5871, 0.6226], ["O", 0.8444, 0.3776, 0.5737], ["O", 0.4929, 0.4319, 0.4873], ["Al", 0.2578, 0.735, 0.5374], ["O", 0.5717, 0.5787, 0.5655], ["O", 0.1108, 0.1385, 0.9813], ["La", 0.5296, 0.1435, 0.7557], ["O", 0.1341, 0.7863, 0.5639], ["Al", 0.9637, 0.4606, 0.8542], ["La", 0.8707, 0.7928, 0.9091], ["O", 0.9534, 0.7797, 0.6465], ["O", 0.8466, 0.2577, 0.6401], ["Al", 0.4015, 0.455, 0.7695], ["Al", 0.3623, 0.4611, 0.6357], ["La", 0.6668, 0.0178, 0.6458], ["O", 0.2458, 0.589, 0.8478], ["La", 0.3225, 0.6624, 0.6962], ["O", 0.6724, 0.6037, 0.8645], ["O", 0.2514, 0.9635, 0.955], ["La", 0.618, 0.6133, 0.7895], ["La", 0.5704, 0.9891, 0.9221], ["O", 0.7315, 0.1187, 0.5767], ["Al", 0.9544, 0.1987, 0.7986], ["O", 0.9555, 0.073, 0.7668], ["La", 0.1277, 0.2774, 0.6317], ["O", 0.3905, 0.7982, 0.5516], ["O", 0.6766, 0.0398, 0.7952], ["O", 0.8934, 0.3097, 0.7661], ["Al", 0.7122, 0.1501, 0.8307], ["O", 0.9562, 0.5236, 0.4911], ["O", 0.4501, 0.4717, 0.8225], ["O", 0.6443, 0.1382, 0.8786], ["O", 0.6459, 0.7717, 0.7406], ["La", 0.0231, 0.3284, 0.52], ["O", 0.6108, 0.6368, 0.9761], ["O", 0.9612, 0.9489, 0.4858], ["La", 0.7824, 0.6664, 0.6919], ["La", 0.9037, 0.149, 0.7007], ["Al", 0.052, 0.8846, 0.6709], ["O", 0.4522, 0.3405, 0.7363], ["O", 0.2626, 0.122, 0.6205], ["O", 0.1924, 0.9716, 0.8239], ["O", 0.8635, 0.1671, 0.8402], ["O", 0.3666, 0.2045, 0.8447], ["La", 0.76, 0.9743, 0.5256], ["Al", 0.2881, 0.2963, 0.7193], ["O", 0.2325, 0.3125, 0.4919], ["La", 0.9217, 0.1711, 0.9098], ["O", 0.8231, 0.4126, 0.8644], ["La", 0.164, 0.0561, 0.7611], ["O", 0.1961, 0.8398, 0.6542], ["O", 0.7861, 0.7611, 0.49], ["O", 0.279, 0.3805, 0.6727], ["O", 0.0615, 0.0359, 0.8906], ["Al", 0.5199, 0.8497, 0.7241], ["O", 0.1419, 0.789, 0.8741], ["O", 0.7097, 0.4789, 0.7437], ["O", 0.872, 0.8583, 0.9853], ["O", 0.6982, 0.2373, 0.7222], ["O", 0.7955, 0.0207, 0.9412], ["O", 0.9877, 0.1766, 0.5708], ["La", 0.2803, 0.7667, 0.9331], ["O", 0.3532, 0.4124, 0.8947], ["O", 0.0357, 0.0328, 0.6539], ["O", 0.4005, 0.3591, 0.5974], ["O", 0.6455, 0.4266, 0.931], ["O", 0.0651, 0.8801, 0.726], ["O", 0.656, 0.2796, 0.8052], ["O", 0.2309, 0.5652, 0.9558], ["Al", 0.7393, 0.3366, 0.7624], ["O", 0.2636, 0.8236, 0.4877], ["Al", 0.5766, 0.7222, 0.877], ["O", 0.805, 0.9847, 0.7032], ["O", 0.4301, 0.5989, 0.7542], ["La", 0.0358, 0.5034, 0.9453], ["O", 0.4522, 0.1839, 0.9399], ["O", 0.4848, 0.9705, 0.6151], ["O", 0.7505, 0.4967, 0.6494], ["O", 0.8981, 0.7127, 0.7496], ["O", 0.1125, 0.6295, 0.7117], ["O", 0.9159, 0.9, 0.5691], ["O", 0.6196, 0.0886, 0.9879], ["Al", 0.3792, 0.5416, 0.8681], ["La", 0.8209, 0.9089, 0.7719], ["La", 0.1085, 0.9965, 0.5807], ["O", 0.6535, 0.1145, 0.4635], ["O", 0.4607, 0.8284, 0.9649], ["La", 0.9834, 0.745, 0.5146], ["O", 0.1037, 0.2154, 0.8067], ["O", 0.5375, 0.7672, 0.8264], ["O", 0.3829, 0.9199, 0.8832], ["O", 0.1019, 0.6685, 0.451], ["La", 0.3475, 0.9842, 0.6683], ["O", 0.4622, 0.7926, 0.6764], ["O", 0.8287, 0.28, 0.4867], ["Al", 0.0704, 0.9182, 0.8539], ["O", 0.0522, 0.3676, 0.8864], ["O", 0.0459, 0.4893, 0.8097], ["O", 0.6935, 0.8414, 0.5692], ["O", 0.3829, 0.8685, 0.7515], ["La", 0.2699, 0.0786, 0.891], ["O", 0.1246, 0.7299, 0.794], ["O", 0.6403, 0.6047, 0.46], ["La", 0.2171, 0.3564, 0.8386], ["La", 0.4364, 0.1541, 0.5846], ["Al", 0.7413, 0.5018, 0.8962], ["La", 0.729, 0.5449, 0.5349], ["La", 0.5326, 0.745, 0.6043], ["O", 0.4389, 0.6637, 0.8927], ["O", 0.1189, 0.2569, 0.7128], ["O", 0.6695, 0.8195, 0.9027], ["La", 0.5997, 0.3692, 0.6744], ["O", 0.55, 0.1904, 0.644], ["O", 0.4987, 0.9615, 0.4922], ["O", 0.2539, 0.4026, 0.7625], ["O", 0.9889, 0.6041, 0.8763], ["O", 0.3266, 0.1431, 0.7251], ["La", 0.5192, 0.3055, 0.8792], ["O", 0.1392, 0.3886, 0.5733], ["O", 0.9976, 0.4545, 0.6503], ["O", 0.7207, 0.7892, 0.6419], ["Al", 0.8621, 0.4141, 0.6284], ["La", 0.3358, 0.8076, 0.8193], ["Al", 0.0516, 0.7357, 0.7466], ["O", 0.1015, 0.1409, 0.4622], ["La", 0.053, 0.4432, 0.7391], ["Al", 0.3699, 0.9199, 0.5176], ["O", 0.5451, 0.9955, 0.7067]]}, "structure_after_r2scan": {"lattice_angstrom": [[11.361, 0.0, 0.0], [0.0, 11.361, 0.0], [0.0, 0.0, 32.246]], "sites_fractional": [["Ge", 0.0197, 0.0198, 0.4434], ["Ge", 0.2277, 0.2373, 0.4471], ["Ge", 0.01, 0.5306, 0.4382], ["Ge", 0.2287, 0.7408, 0.4344], ["Ge", 0.5287, 0.0209, 0.443], ["Ge", 0.7364, 0.2394, 0.4436], ["Ge", 0.538, 0.5046, 0.4358], ["Ge", 0.7279, 0.7327, 0.4363], ["Ge", 0.1253, 0.377, 0.3999], ["Ge", 0.3761, 0.1306, 0.4028], ["Ge", 0.1267, 0.8883, 0.3945], ["Ge", 0.3785, 0.6187, 0.3999], ["Ge", 0.6347, 0.3667, 0.3921], ["Ge", 0.8749, 0.1258, 0.4001], ["Ge", 0.6204, 0.8774, 0.3955], ["Ge", 0.8725, 0.6302, 0.393], ["Ge", 0.9987, 0.251, 0.3543], ["Ge", 0.2576, 0.0073, 0.3528], ["Ge", 0.0021, 0.756, 0.3516], ["Ge", 0.251, 0.4986, 0.3537], ["Ge", 0.4968, 0.2484, 0.3527], ["Ge", 0.7533, 0.0012, 0.3532], ["Ge", 0.4957, 0.7487, 0.353], ["Ge", 0.7535, 0.4998, 0.3501], ["Ge", 0.125, 0.125, 0.3083], ["Ge", 0.375, 0.375, 0.3083], ["Ge", 0.125, 0.625, 0.3083], ["Ge", 0.375, 0.875, 0.3083], ["Ge", 0.625, 0.125, 0.3083], ["Ge", 0.875, 0.375, 0.3083], ["Ge", 0.625, 0.625, 0.3083], ["Ge", 0.875, 0.875, 0.3083], ["Ge", 0.0, 0.0, 0.2642], ["Ge", 0.25, 0.25, 0.2642], ["Ge", 0.0, 0.5, 0.2642], ["Ge", 0.25, 0.75, 0.2642], ["Ge", 0.5, 0.0, 0.2642], ["Ge", 0.75, 0.25, 0.2642], ["Ge", 0.5, 0.5, 0.2642], ["Ge", 0.75, 0.75, 0.2642], ["Ge", 0.125, 0.375, 0.2202], ["Ge", 0.375, 0.125, 0.2202], ["Ge", 0.125, 0.875, 0.2202], ["Ge", 0.375, 0.625, 0.2202], ["Ge", 0.625, 0.375, 0.2202], ["Ge", 0.875, 0.125, 0.2202], ["Ge", 0.625, 0.875, 0.2202], ["Ge", 0.875, 0.625, 0.2202], ["Ge", 0.0, 0.25, 0.1762], ["Ge", 0.25, 0.0, 0.1762], ["Ge", 0.0, 0.75, 0.1762], ["Ge", 0.25, 0.5, 0.1762], ["Ge", 0.5, 0.25, 0.1762], ["Ge", 0.75, 0.0, 0.1762], ["Ge", 0.5, 0.75, 0.1762], ["Ge", 0.75, 0.5, 0.1762], ["Ge", 0.125, 0.125, 0.1321], ["Ge", 0.375, 0.375, 0.1321], ["Ge", 0.125, 0.625, 0.1321], ["Ge", 0.375, 0.875, 0.1321], ["Ge", 0.625, 0.125, 0.1321], ["Ge", 0.875, 0.375, 0.1321], ["Ge", 0.625, 0.625, 0.1321], ["Ge", 0.875, 0.875, 0.1321], ["Ge", 0.9983, 0.9988, 0.0892], ["Ge", 0.2549, 0.2465, 0.0885], ["Ge", 0.9964, 0.5055, 0.0875], ["Ge", 0.2463, 0.7517, 0.0876], ["Ge", 0.5014, 0.9955, 0.0865], ["Ge", 0.7461, 0.2532, 0.0847], ["Ge", 0.5087, 0.4911, 0.0865], ["Ge", 0.7571, 0.7419, 0.0877], ["Ge", 0.1307, 0.3741, 0.046], ["Ge", 0.3643, 0.1127, 0.0428], ["Ge", 0.1136, 0.8712, 0.0438], ["Ge", 0.3908, 0.6313, 0.0473], ["Ge", 0.6151, 0.3624, 0.0329], ["Ge", 0.8725, 0.1195, 0.0446], ["Ge", 0.6409, 0.8757, 0.0444], ["Ge", 0.8551, 0.5997, 0.0397], ["Ge", 0.0116, 0.2378, 0.0058], ["Ge", 0.2064, 0.0223, 0.0002], ["Ge", 0.9692, 0.7546, 0.0044], ["Ge", 0.2703, 0.4984, 0.0065], ["Ge", 0.5045, 0.1947, 0.993], ["Ge", 0.7678, 0.9902, 0.9948], ["Ge", 0.5236, 0.742, 0.0021], ["Ge", 0.6902, 0.502, 0.9766], ["O", 0.4573, 0.5097, 0.6571], ["Al", 0.8177, 0.7774, 0.5976], ["O", 0.9073, 0.8563, 0.8408], ["O", 0.9439, 0.3072, 0.9631], ["Al", 0.8603, 0.2116, 0.5847], ["O", 0.0254, 0.7104, 0.9552], ["Al", 0.088, 0.6433, 0.8369], ["O", 0.8589, 0.6445, 0.5684], ["O", 0.2368, 0.5623, 0.516], ["La", 0.3892, 0.4505, 0.5314], ["O", 0.8079, 0.5532, 0.9394], ["La", 0.0749, 0.6224, 0.6182], ["O", 0.2862, 0.0019, 0.5386], ["O", 0.2714, 0.5843, 0.6206], ["O", 0.8436, 0.368, 0.5727], ["O", 0.5271, 0.4199, 0.4806], ["Al", 0.2517, 0.7053, 0.5309], ["O", 0.562, 0.5461, 0.5591], ["O", 0.1088, 0.1353, 0.98], ["La", 0.518, 0.1257, 0.7501], ["O", 0.1266, 0.7559, 0.556], ["Al", 0.9434, 0.4542, 0.8504], ["La", 0.8551, 0.7846, 0.9059], ["O", 0.9303, 0.7736, 0.6432], ["O", 0.8815, 0.2554, 0.638], ["Al", 0.3925, 0.4348, 0.7695], ["Al", 0.3352, 0.4466, 0.6315], ["La", 0.6496, 0.9921, 0.6375], ["O", 0.2311, 0.5813, 0.8438], ["La", 0.3202, 0.6354, 0.6967], ["O", 0.6598, 0.5998, 0.8647], ["O", 0.2466, 0.9619, 0.9528], ["La", 0.6108, 0.5999, 0.7879], ["La", 0.5542, 0.9849, 0.9212], ["O", 0.7504, 0.1091, 0.5783], ["Al", 0.9367, 0.183, 0.7967], ["O", 0.9367, 0.0566, 0.7651], ["La", 0.1116, 0.248, 0.6352], ["O", 0.3869, 0.766, 0.5468], ["O", 0.6573, 0.0264, 0.7928], ["O", 0.8785, 0.2954, 0.7642], ["Al", 0.6911, 0.1391, 0.8276], ["O", 0.9512, 0.5159, 0.4892], ["O", 0.4353, 0.4558, 0.8228], ["O", 0.6218, 0.1296, 0.8756], ["O", 0.6353, 0.7537, 0.7376], ["La", 0.0525, 0.3511, 0.5271], ["O", 0.603, 0.6315, 0.9749], ["O", 0.9734, 0.9528, 0.4892], ["La", 0.7796, 0.6351, 0.6879], ["La", 0.8777, 0.1349, 0.6993], ["Al", 0.0277, 0.8831, 0.665], ["O", 0.4364, 0.3225, 0.7344], ["O", 0.2455, 0.1033, 0.6178], ["O", 0.1767, 0.9596, 0.8211], ["O", 0.8426, 0.1549, 0.8379], ["O", 0.3464, 0.1986, 0.8454], ["La", 0.7591, 0.9738, 0.5248], ["Al", 0.2729, 0.2846, 0.7185], ["O", 0.2553, 0.2994, 0.4959], ["La", 0.9053, 0.1604, 0.9061], ["O", 0.8036, 0.406, 0.8617], ["La", 0.1451, 0.046, 0.7574], ["O", 0.1637, 0.8465, 0.6398], ["O", 0.7773, 0.7875, 0.4835], ["O", 0.2609, 0.3702, 0.6718], ["O", 0.0387, 0.0181, 0.8878], ["Al", 0.5094, 0.8289, 0.7193], ["O", 0.1269, 0.7768, 0.8716], ["O", 0.7055, 0.4694, 0.7421], ["O", 0.8616, 0.8542, 0.9837], ["O", 0.683, 0.2274, 0.718], ["O", 0.7813, 0.0179, 0.9401], ["O", 0.0033, 0.1761, 0.5664], ["La", 0.2684, 0.7655, 0.9293], ["O", 0.3289, 0.4085, 0.8944], ["O", 0.0116, 0.0336, 0.6515], ["O", 0.3694, 0.3433, 0.5932], ["O", 0.6315, 0.4204, 0.9307], ["O", 0.0613, 0.8724, 0.7191], ["O", 0.639, 0.2672, 0.801], ["O", 0.2166, 0.5629, 0.9621], ["Al", 0.7249, 0.3244, 0.7591], ["O", 0.2667, 0.8033, 0.4837], ["Al", 0.5605, 0.7166, 0.8746], ["O", 0.7848, 0.9662, 0.6995], ["O", 0.4288, 0.5753, 0.753], ["La", 0.0213, 0.4962, 0.9399], ["O", 0.4473, 0.185, 0.9418], ["O", 0.461, 0.9526, 0.6111], ["O", 0.7246, 0.4669, 0.6444], ["O", 0.8929, 0.7023, 0.745], ["O", 0.1129, 0.6227, 0.71], ["O", 0.9097, 0.8776, 0.5655], ["O", 0.6116, 0.0804, 0.9895], ["Al", 0.3616, 0.5332, 0.8661], ["La", 0.7983, 0.8898, 0.7669], ["La", 0.1041, 0.9731, 0.5756], ["O", 0.6447, 0.1154, 0.4626], ["O", 0.4483, 0.8218, 0.9645], ["La", 0.9649, 0.7363, 0.5123], ["O", 0.0848, 0.1997, 0.8074], ["O", 0.5236, 0.7553, 0.8234], ["O", 0.37, 0.9082, 0.881], ["O", 0.0978, 0.662, 0.4494], ["La", 0.329, 0.9593, 0.6646], ["O", 0.4509, 0.7704, 0.6718], ["O", 0.7874, 0.3094, 0.4875], ["Al", 0.0531, 0.9021, 0.8499], ["O", 0.0325, 0.361, 0.8825], ["O", 0.0289, 0.4925, 0.8074], ["O", 0.6835, 0.8573, 0.5736], ["O", 0.3706, 0.8382, 0.7464], ["La", 0.2482, 0.0642, 0.8852], ["O", 0.1099, 0.7285, 0.7913], ["O", 0.6438, 0.6095, 0.4557], ["La", 0.1988, 0.3481, 0.836], ["La", 0.4117, 0.136, 0.5799], ["Al", 0.7264, 0.4942, 0.8953], ["La", 0.7295, 0.4956, 0.5278], ["La", 0.5217, 0.7116, 0.6024], ["O", 0.4229, 0.6556, 0.8904], ["O", 0.1039, 0.2468, 0.7126], ["O", 0.6511, 0.8164, 0.9008], ["La", 0.5762, 0.3487, 0.6679], ["O", 0.5434, 0.1722, 0.6349], ["O", 0.4949, 0.952, 0.4908], ["O", 0.2417, 0.3917, 0.7614], ["O", 0.9714, 0.596, 0.8743], ["O", 0.3084, 0.1291, 0.7219], ["La", 0.4987, 0.299, 0.8795], ["O", 0.0981, 0.4117, 0.5879], ["O", 0.9592, 0.4816, 0.66], ["O", 0.7026, 0.7446, 0.6372], ["Al", 0.8561, 0.4092, 0.6277], ["La", 0.3217, 0.7936, 0.8153], ["Al", 0.045, 0.7307, 0.7422], ["O", 0.1084, 0.1413, 0.4614], ["La", 0.0348, 0.4378, 0.7347], ["Al", 0.3697, 0.8939, 0.5155], ["O", 0.5277, 0.9756, 0.7024]]}, "definitions": "The barrier for holes is the channel's valence edge less the insulator's, and that for electrons is the insulator's conduction edge less the channel's. By our own rule, the glass's valence edge passes over one filled level for every 20 anions, which in oxides usually puts it 0.2 to 0.7 eV under the highest, and with nitrogen can put it further. Its conduction edge passes over up to as many empty levels that are spread over fewer than ten atoms.", "run_times": ["r²SCAN and HSE06 on the channel's crystal in our DFT code (8 atoms): 44 s on 16 vCPUs (Intel Xeon).", "melt, quench and vibrations of the glass with PET-MAD, 6 runs (100 atoms): 806 to 864 s each on 4 vCPUs (Intel Xeon).", "r²SCAN relaxation of the glass in our DFT code, 6 runs (100 atoms): 93 to 363 s each on 16 vCPUs (AMD EPYC, Intel Xeon).", "levels of the glass in our DFT code, once with HSE06 and twice with dielectric-dependent PBE0, 6 runs (100 atoms): 216 to 385 s each on 16 vCPUs (AMD EPYC).", "melt and quench of the insulator on the channel with PET-MAD, 10 runs (229 atoms): 502 to 1,513 s each on 16 vCPUs (AMD EPYC, Intel Xeon).", "r²SCAN relaxation of the stack in our DFT code, 10 runs (229 atoms): 319 to 1,309 s each on 16 vCPUs (AMD EPYC, Intel Xeon)."]}